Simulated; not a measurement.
{"step": "CH3CH2C(O)CCHCHCH* + O* → CH3CH2C(O)CCHCHC* + OH*", "face": "Co(0001)", "about": "Part of a network of reactions for the thermal atomic layer deposition of Co on itself. The slab was cut from the crystal at rev-vdW-DF2's lattice (a = 2.478, c = 4.003 Å), and is 6.0 Å thick, with its lowest 50% of atoms held. It's a magnet in rev-vdW-DF2, with up to 1.7 μB on an atom, and the learned potentials that proposed its structures take no spin. In rev-vdW-DF2's tests of this slab with Cl, CO and an adatom, a finer k-mesh than the energies' moved an energy of adsorption by up to 0.02 eV (1.2%), a wider cell (where the site was the same) by 0.01 eV (0.7%), and more held layers by 0.02 eV (0.9%), where the percentages are of those energies' mean size. r²SCAN+rVV10 makes the clean slab a stronger magnet than rev-vdW-DF2 does (1.80 μB an atom against 1.67), and can stand apart on it: counted from CH₄ and H₂, it puts a C atom 0.67 eV higher, against at most 0.13 on the pure metals without spin.", "method": "Plane-wave PAW DFT in our DFT code. rev-vdW-DF2 made the structures and vibrations, from starts that learned potentials proposed, and r²SCAN+rVV10, optB88-vdW and RPBE are single points on those structures. optB88-vdW is close kin to rev-vdW-DF2, so their agreement shows little, and RPBE has no dispersion, so it binds large fragments too weakly. A star marks what is adsorbed. Each fragment is alone in its cell on a clean face, where a film that grows is crowded and rough. Energies are electronic, with no zero-point energy unless they say so. The slab is Co64, with its lowest 32 atoms held, in a cell of 0.85 nm² by 25 Å, with a dipole correction. Its k-mesh is 2×2 shifted for structures and 3×3 shifted for energies, which are extrapolated from a Gaussian smearing of 0.2 eV. Each energy had a search for lower electronic states. rev-vdW-DF2's also tested for a magnet, and the other methods have spin only where it found one. Wavenumbers are with the slab held still, so by the reduced mass the stretch of a bond to one of its atoms is too low, by up to about half where that atom is much the lighter. Reactants and products are each at their lowest found, and apart, from runs that aren't among those timed here. Atoms count as bonded within 1.22 times the sum of their covalent radii plus 0.1 Å, and hollows of different stacking aren't told apart.", "search": "The learned potential PET-MAD began 18 scans and 40 guesses with the bonds half made, and refined the lowest, which it also tried at 24 other places. Another learned potential climbed from 32 copies of the lowest tops. DFT tried 4 of the lowest paths, and a lower one may exist. Moves between sites and conformers are taken to be faster than the step. One calculator jumped between all these structures, which is the likely cause of any warning on its trajectory's energy.", "known_errors": ["Against 15 barriers of small molecules on Ru, Rh, Ir and NiAl, derived from measurements (three are those of functionals that match molecular beams, one of them RPBE), the mean absolute error was 0.41 eV (46% of the mean size) in rev-vdW-DF2, 0.50 (55%) in r²SCAN+rVV10, 0.35 (39%) in optB88-vdW and 0.16 (18%) in RPBE. On average rev-vdW-DF2 put the 7 from the gas 0.56 eV (77%) too low, the 5 splittings on the surface 0.29 eV (31%) too low and the 3 recombinations 0.28 eV (22%) too high. In rev-vdW-DF2, 29 differences between them of over 0.2 eV (0.87 on average) were 58% off, and 86% had the right sign. So rev-vdW-DF2 missed our pass mark (0.2 eV and 25%, with differences under 50% off and 85% right in sign). RPBE met it. Trends between faces are barely tested. No measured case had a halogen, a precursor or a large ligand, or was on Mo or a silicide.", "A random 162 steps were searched again on PET-MAD alone, about three times as hard and from another seed. In rev-vdW-DF2 its top was over 0.1 eV lower (about 14% of a typical barrier) in 24, and that much higher in 11. Only 10 of the lower ones were converged saddles that lead to the products, and those were at most 0.5 eV lower.", "As a test of the program alone, VASP made r²SCAN+rVV10 single points on the same structures for 1099 steps of smaller fragments without spin. Its barriers differed from our DFT code's by a mean 0.004 eV (0.6% of their mean size), and by at most 0.03."], "outcome": "The top is a saddle that was converged on DFT's forces, with a negative curvature along its mode. DFT relaxations from its two sides gave the structures before and after it. Those could stop at 0.05 eV/Å, so either may be a shelf and no true minimum.", "top_above_the_reactants_eV": {"rev-vdW-DF2": 1.18, "r²SCAN+rVV10": 1.03, "optB88-vdW": 1.21, "RPBE": 1.14, "range": "0.18 eV, 16% of their mean size (0.18 eV without RPBE)"}, "reaction_energy_eV": {"rev-vdW-DF2": 0.21, "r²SCAN+rVV10": 0.08, "optB88-vdW": 0.21, "RPBE": 0.18, "range": "0.13 eV, 76% of their mean size (0.13 eV without RPBE)", "signs": "agree"}, "rates": {"about": "By transition-state theory, at kT/h over the highest in free energy of the top and the two sides, with no tunnelling, diffusion or count of equivalent paths. Where two fragments meet, a constant is per site, and is to be multiplied by both coverages. The adsorbate's atoms vibrate harmonically on a rigid slab, with imaginary modes and those under 50 cm⁻¹ raised to that, which understates the entropy of what is loosely bound.", "°C": [200, 300, 400], "forward": {"rev-vdW-DF2_zero_point_change_to_the_top_eV": -0.11, "rev-vdW-DF2_prefactor_over_the_top_at_300_°C_per_s": "8.9e+12", "log10_rate_constant_per_s": {"rev-vdW-DF2": [1.5, 3.5, 5.0], "r²SCAN+rVV10": [3.1, 4.8, 6.1], "optB88-vdW": [1.1, 3.2, 4.7], "RPBE": [1.9, 3.8, 5.2], "range": [2.0, 1.6, 1.4], "range_without_RPBE": [2.0, 1.6, 1.4]}}, "backward": {"rev-vdW-DF2_zero_point_change_to_the_top_eV": -0.12, "rev-vdW-DF2_prefactor_over_the_top_at_300_°C_per_s": "4.9e+12", "log10_rate_constant_per_s": {"rev-vdW-DF2": [3.6, 5.2, 6.3], "r²SCAN+rVV10": [3.8, 5.4, 6.5], "optB88-vdW": [3.2, 4.9, 6.0], "RPBE": [3.7, 5.3, 6.4], "range": [0.6, 0.5, 0.5], "range_without_RPBE": [0.6, 0.5, 0.5]}}}, "in_rev-vdW-DF2": {"apart": {"CH3CH2C(O)CCHCHCH*": "C to 3 Co (×2); C to 1 Co (×3); O to 2 Co", "O*": "O to 3 Co", "CH3CH2C(O)CCHCHC*": "C to 3 Co (×2); C to 1 Co (×3); O to 2 Co", "OH*": "O to 3 Co"}, "along_the_path": {"before": {"eV_against_the_top_on_the_structures_mesh": -0.86, "parting_C1–H2_Å": 1.11, "forming_H2–O17_Å": 2.32, "bonded": "C to 3 Co; C to 2 Co (×2); C to 1 Co (×2); O to 2 Co; O to 3 Co"}, "top": {"eV_against_the_top_on_the_structures_mesh": 0.0, "parting_C1–H2_Å": 1.45, "forming_H2–O17_Å": 1.27, "bonded": "C to 3 Co (×2); H to 1 Co; C to 1 Co (×3); O to 2 Co; O to 3 Co"}, "after": {"eV_against_the_top_on_the_structures_mesh": -0.56, "parting_C1–H2_Å": 2.46, "forming_H2–O17_Å": 0.98, "bonded": "C to 3 Co (×2); C to 1 Co (×3); O to 2 Co (×2)"}}, "at_the_top": {"bonds_to_the_slab_Å": {"C1–Co(s)": [1.92, 1.94, 1.95], "H2–Co(s)": [1.79], "C3–Co(s)": [2.17], "C5–Co(s)": [2.1], "C7–Co(s)": [1.93, 2.04, 2.27], "C8–Co(s)": [2.1], "O9–Co(s)": [1.99, 2.08], "O17–Co(s)": [1.91, 1.92, 2.17]}, "own_bonds_Å": {"C1–C3": 1.43, "C3–C5": 1.45, "C5–C7": 1.46, "C7–C8": 1.44, "C8–O9": 1.35, "C8–C10": 1.51, "C10–C13": 1.53}, "bader_charge_e": -2.07, "bader_charges_e": {"C1": -0.58, "C3": -0.08, "C5": -0.12, "C7": -0.31, "C8": 0.49, "O9": -1.06, "C10": 0.05, "C13": 0.04, "O17": -0.99}, "work_function_eV": {"clean": 5.21, "with_it": 4.34}, "d_band_centre_of_the_bonded_atoms_when_clean_eV": -1.39, "moment_of_the_cell_μB": {"clean": 106.89, "with_it": 104.63}, "largest_move_of_a_slab_atom_Å": 0.17, "wavenumbers_cm-1": "1554i 86 101 120 148 188 213 231 255 271 302 317 338 349 393 448 462 500 517 542 610 686 758 762 798 851 966 967 1008 1042 1051 1079 1137 1188 1225 1239 1299 1316 1349 1363 1406 1421 1438 1441 2902 2944 2952 3006 3023 3023 3037", "structure_Å": "C1 0.00 0.00 1.33; H2 0.61 1.27 1.67; C3 0.57 -1.09 2.05; H4 1.45 -1.00 2.70; C5 -0.28 -2.25 2.12; H6 -0.13 -3.03 2.88; C7 -1.59 -1.97 1.52; C8 -2.84 -2.49 2.00; O9 -3.98 -1.89 1.59; C10 -2.95 -3.42 3.19; H11 -2.50 -2.89 4.05; H12 -2.32 -4.31 3.01; C13 -4.38 -3.84 3.54; H14 -5.00 -2.96 3.77; H15 -4.85 -4.38 2.71; H16 -4.37 -4.50 4.41; O17 1.40 2.23 1.38; Co(s) -1.37 -0.65 0.14; Co(s) -0.11 1.44 0.03; Co(s) 1.21 -0.76 0.00; Co(s) -0.03 -2.87 0.13; Co(s) -2.51 -2.94 -0.02; Co(s) -5.03 -2.85 0.07; Co(s) -3.81 -0.64 0.04; Co(s) 2.51 1.43 0.05; Co(s) 1.19 3.58 0.04"}}, "doubts": ["Some of these results are doubtful; see the notes after them."], "notes_on_the_results": {"doubts": ["CH3CH2C(O)CCHCHC* changes the cell's moment by -3.5 μB in rev-vdW-DF2, but by -1.2 in r²SCAN+rVV10, so their magnetic states may differ."]}, "run_times": ["a search for a fragment's poses with the learned potential PET-MAD (80 atoms): 941 s on 16 vCPUs (Intel Xeon).", "a search for a step's saddles with the learned potential PET-MAD (81 atoms): 1,563 s on 16 vCPUs (AMD EPYC).", "rev-vdW-DF2 search for a saddle and its ends in our DFT code, with the learned potential PET-MAD choosing the steps, 2 runs (81 atoms): 947 to 1,255 s each on 16 vCPUs (AMD EPYC, Intel Xeon).", "rev-vdW-DF2 relaxation of a slab in our DFT code (64 atoms): 82 s on 16 vCPUs (Intel Xeon).", "rev-vdW-DF2 single point on a slab in our DFT code, with a search for lower electronic states, 3 runs (64 to 81 atoms): 125 to 431 s each on 16 vCPUs (AMD EPYC, Intel Xeon).", "r²SCAN+rVV10 single point on a slab in our DFT code, with a search for lower electronic states, 2 runs (64 to 81 atoms): 301 to 443 s each on 16 vCPUs (AMD EPYC).", "optB88-vdW single point on a slab in our DFT code, with a search for lower electronic states, 2 runs (64 to 81 atoms): 136 to 406 s each on 16 vCPUs (AMD EPYC).", "RPBE single point on a slab in our DFT code, with a search for lower electronic states, 2 runs (64 to 81 atoms): 103 to 204 s each on 16 vCPUs (AMD EPYC, Intel Xeon).", "searches for saddles and their ends with a learned potential, and not DFT (81 atoms): 17 s on one shared H100.", "rev-vdW-DF2 force constants of an adsorbate by finite differences in our DFT code, 3 runs (81 atoms): 1,031 to 1,667 s each on 16 vCPUs (AMD EPYC, Intel Xeon)."]}